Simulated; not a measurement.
{"material": "amorphous La₀.₅Mg₀.₅O₀.₉₁N₀.₂₃ on GaN", "family": "amorphous insulators on GaN and silicon carbide", "design": {"channel": "GaN", "host": "La", "guest": "Mg", "share": 0.5, "nitrogen": 0.2}, "what": "one cell of amorphous La₀.₅Mg₀.₅O₀.₉₁N₀.₂₃", "formula": "La25Mg25N11O46", "method": "Quenched from the melt with the learned potential PET-MAD, which also gave the vibrations, and relaxed with its cell in r²SCAN (our DFT code). The gap with vibrations is from one snapshot, so its difference from the gap at rest is noisy. A gap is at Γ. It passes over one filled level for every 20 anions, and up to as many empty ones that are spread over fewer than ten atoms. The optical permittivity is from r²SCAN in VASP.", "check_against_measurements": {"summary": "Barriers for holes were compared with 18 photoemission values from three groups, mostly of simple oxides on GaN. A change of insulator within one group's values was 0.63 eV off, against 1.03 eV for predicting no change, but among the metal oxides alone it was hardly better than predicting no change. Barriers for electrons failed the same check (1.6 eV off, no better than no change), and oxynitrides, the interface's own dipole and the other properties are unchecked.", "properties": {"barrier for holes": {"bar": "missed, with an error in a change of 0.63 eV, where 0.5 was allowed and predicting no change gives 1.03", "least_change_taken_as_resolved": "0.65 eV"}}, "failed": {"barrier for electrons": "an error in a change of 1.63 eV, against a bar of 0.50 and 1.60 for predicting no change"}}, "known_limit": "Against 12 measured cases on GaN and SiC, ten of this method's conduction edges were within about 0.8 eV, as often high as low. MgO's was about 3 eV too low, and that of an oxide of Al and Ti 1.5 eV too high. So a change in the barrier for electrons between insulators was no better than predicting none.", "caveats": ["By our own rule, a cell is partly crystallised if its cations' strongest Bragg peak is over half a perfect crystal's. Glassy ones have 0.15 to 0.4 of it, and some lie between.", "The hybrid's gaps of these glasses can miss those of real films by about 2 eV either way. Silica's is 9.9 eV against a measured 8.9 (Afanas'ev and Stesmans, 2000), and MgO's barriers on GaN are 2.3 eV for holes and 0.1 for electrons, against a measured 1.2 and 2.8 (Supardan and colleagues, 2019)."], "quench_ps": 13.8, "partly_crystallised": false, "density_g_cm3": 4.816, "optical_permittivity_zz": 4.142, "gap_ev": {"r2scan": 2.032, "hse06": 2.776, "dielectric_dependent_pbe0": 3.434, "dielectric_dependent_pbe0_with_vibrations": 3.195}, "cations": {"La": {"anions_around": 5.84, "median_bond_angstrom": 2.464}, "Mg": {"anions_around": 4.28, "median_bond_angstrom": 2.035}}, "largest_force_left_ev_angstrom": 0.026, "structure_from_learned_potential": {"lattice_angstrom": [[11.955, 0.0, 0.0], [0.0, 11.955, 0.0], [0.0, 0.0, 11.955]], "sites_fractional": [["O", 0.6304, 0.9689, 0.8106], ["Mg", 0.2984, 0.8594, 0.6867], ["Mg", 0.9278, 0.8346, 0.8923], ["O", 0.9026, 0.515, 0.0313], ["La", 0.6826, 0.4629, 0.5309], ["La", 0.072, 0.4341, 0.9767], ["La", 0.9311, 0.8865, 0.153], ["La", 0.7667, 0.6241, 0.94], ["La", 0.205, 0.1007, 0.2731], ["La", 0.4124, 0.3475, 0.698], ["O", 0.8076, 0.45, 0.2455], ["O", 0.1106, 0.2216, 0.413], ["O", 0.4239, 0.8554, 0.7923], ["Mg", 0.7678, 0.299, 0.3172], ["O", 0.4932, 0.7743, 0.2916], ["O", 0.2372, 0.842, 0.1936], ["O", 0.9455, 0.6713, 0.8501], ["La", 0.3055, 0.7779, 0.3727], ["O", 0.9559, 0.6935, 0.2222], ["Mg", 0.7466, 0.9974, 0.9445], ["O", 0.4255, 0.184, 0.8221], ["O", 0.5184, 0.4739, 0.1495], ["O", 0.2176, 0.0732, 0.8792], ["La", 0.9468, 0.6612, 0.4218], ["Mg", 0.1091, 0.699, 0.874], ["N", 0.0086, 0.2159, 0.6892], ["O", 0.9238, 0.696, 0.6117], ["O", 0.0837, 0.4751, 0.1714], ["O", 0.2764, 0.6015, 0.2766], ["N", 0.9727, 0.2601, 0.9813], ["O", 0.7967, 0.8256, 0.9905], ["O", 0.3411, 0.9916, 0.3632], ["La", 0.7951, 0.2839, 0.787], ["Mg", 0.9316, 0.5335, 0.1869], ["Mg", 0.3699, 0.9991, 0.5233], ["Mg", 0.6788, 0.8291, 0.1047], ["Mg", 0.1394, 0.3259, 0.7383], ["N", 0.613, 0.3525, 0.3827], ["O", 0.5478, 0.1138, 0.2164], ["Mg", 0.7588, 0.9557, 0.7076], ["O", 0.3184, 0.534, 0.7001], ["La", 0.25, 0.9051, 0.9845], ["Mg", 0.1385, 0.1432, 0.5676], ["O", 0.6762, 0.85, 0.6127], ["O", 0.4154, 0.8321, 0.5608], ["O", 0.1754, 0.7607, 0.7343], ["O", 0.681, 0.6349, 0.75], ["Mg", 0.5225, 0.9043, 0.9161], ["La", 0.1455, 0.676, 0.1454], ["O", 0.8323, 0.4439, 0.6622], ["Mg", 0.9264, 0.1415, 0.1079], ["La", 0.4846, 0.2955, 0.2409], ["La", 0.9739, 0.3584, 0.5388], ["N", 0.4727, 0.5356, 0.889], ["O", 0.9086, 0.0146, 0.0039], ["La", 0.6513, 0.5635, 0.2641], ["Mg", 0.3067, 0.1051, 0.7325], ["O", 0.3058, 0.0517, 0.1008], ["La", 0.0512, 0.8842, 0.6109], ["O", 0.639, 0.6717, 0.0976], ["O", 0.6118, 0.2965, 0.7011], ["La", 0.3257, 0.2142, 0.9858], ["Mg", 0.9276, 0.5696, 0.7212], ["O", 0.6108, 0.9705, 0.0452], ["N", 0.8419, 0.2338, 0.4576], ["O", 0.6475, 0.018, 0.4104], ["Mg", 0.5843, 0.1365, 0.7854], ["La", 0.4746, 0.6606, 0.7227], ["O", 0.254, 0.2488, 0.6463], ["O", 0.7033, 0.1613, 0.9168], ["La", 0.4329, 0.6372, 0.0674], ["O", 0.7515, 0.8908, 0.2378], ["N", 0.775, 0.186, 0.1806], ["Mg", 0.3014, 0.516, 0.8651], ["La", 0.7996, 0.3433, 0.0593], ["La", 0.6373, 0.8299, 0.4157], ["Mg", 0.7016, 0.0539, 0.2614], ["La", 0.1666, 0.5998, 0.6059], ["La", 0.1887, 0.4236, 0.3167], ["La", 0.637, 0.1714, 0.5156], ["O", 0.1278, 0.756, 0.4746], ["O", 0.9133, 0.9398, 0.7657], ["N", 0.7055, 0.4251, 0.9123], ["Mg", 0.6215, 0.4786, 0.7806], ["La", 0.4515, 0.9509, 0.1938], ["O", 0.0671, 0.4775, 0.7227], ["N", 0.2171, 0.6119, 0.976], ["Mg", 0.6213, 0.1446, 0.0647], ["N", 0.2248, 0.9985, 0.6214], ["N", 0.0662, 0.5086, 0.4508], ["O", 0.4864, 0.0702, 0.6213], ["O", 0.5318, 0.498, 0.6373], ["La", 0.0222, 0.1013, 0.8599], ["Mg", 0.7555, 0.7069, 0.6193], ["O", 0.9914, 0.0303, 0.5028], ["O", 0.0108, 0.0626, 0.2292], ["O", 0.4276, 0.83, 0.0287], ["Mg", 0.5495, 0.4151, 0.9901], ["O", 0.2848, 0.272, 0.2183], ["O", 0.0674, 0.8252, 0.9876], ["Mg", 0.5331, 0.9188, 0.6742], ["Mg", 0.8943, 0.1266, 0.5902], ["Mg", 0.9637, 0.134, 0.3758], ["O", 0.7537, 0.1135, 0.6679], ["O", 0.5072, 0.2655, 0.0426], ["O", 0.2376, 0.3607, 0.8721], ["N", 0.729, 0.6439, 0.4477]]}, "structure_after_r2scan": {"lattice_angstrom": [[11.818, 0.014, 0.084], [0.014, 12.009, 0.027], [0.084, 0.027, 12.077]], "sites_fractional": [["O", 0.6325, 0.9675, 0.8109], ["Mg", 0.3015, 0.8565, 0.6825], ["Mg", 0.9288, 0.8293, 0.8906], ["O", 0.8874, 0.5205, 0.0466], ["La", 0.6859, 0.4616, 0.5073], ["La", 0.0575, 0.4416, 0.9708], ["La", 0.9297, 0.8925, 0.1523], ["La", 0.7613, 0.6274, 0.9414], ["La", 0.2044, 0.1024, 0.2737], ["La", 0.4255, 0.3476, 0.7006], ["O", 0.7991, 0.454, 0.267], ["O", 0.1111, 0.2122, 0.419], ["O", 0.422, 0.8582, 0.7926], ["Mg", 0.7664, 0.2953, 0.3204], ["O", 0.4959, 0.7651, 0.29], ["O", 0.2399, 0.8332, 0.1895], ["O", 0.9471, 0.6641, 0.8536], ["La", 0.3033, 0.773, 0.3656], ["O", 0.9517, 0.6941, 0.2259], ["Mg", 0.7492, 0.997, 0.9425], ["O", 0.4313, 0.182, 0.8256], ["O", 0.5368, 0.476, 0.1473], ["O", 0.2197, 0.073, 0.8768], ["La", 0.9499, 0.6666, 0.4234], ["Mg", 0.1106, 0.699, 0.8716], ["N", 0.014, 0.2118, 0.6874], ["O", 0.9264, 0.6934, 0.6139], ["O", 0.0783, 0.4716, 0.1698], ["O", 0.2808, 0.5968, 0.2628], ["N", 0.957, 0.2668, 0.9726], ["O", 0.7972, 0.8301, 0.9881], ["O", 0.3363, 0.983, 0.3602], ["La", 0.8058, 0.2756, 0.795], ["Mg", 0.9267, 0.5311, 0.1988], ["Mg", 0.3701, 0.9947, 0.5186], ["Mg", 0.6785, 0.8369, 0.1015], ["Mg", 0.1437, 0.3243, 0.7406], ["N", 0.6014, 0.3307, 0.3956], ["O", 0.5396, 0.1122, 0.2099], ["Mg", 0.7628, 0.9528, 0.709], ["O", 0.3213, 0.529, 0.7034], ["La", 0.2511, 0.9048, 0.9797], ["Mg", 0.1499, 0.1487, 0.5734], ["O", 0.6784, 0.852, 0.6149], ["O", 0.422, 0.8336, 0.5559], ["O", 0.1774, 0.7583, 0.7323], ["O", 0.6905, 0.6413, 0.7541], ["Mg", 0.5232, 0.9039, 0.9147], ["La", 0.1394, 0.6731, 0.141], ["O", 0.8184, 0.4479, 0.6626], ["Mg", 0.9194, 0.1494, 0.1064], ["La", 0.4894, 0.2976, 0.2379], ["La", 0.9745, 0.3576, 0.5404], ["N", 0.4639, 0.5464, 0.9024], ["O", 0.9082, 0.0205, 0.0074], ["La", 0.6507, 0.5881, 0.2585], ["Mg", 0.3207, 0.1018, 0.728], ["O", 0.3032, 0.0496, 0.0983], ["La", 0.053, 0.886, 0.6092], ["O", 0.6366, 0.6824, 0.0948], ["O", 0.6173, 0.2909, 0.7033], ["La", 0.3276, 0.2137, 0.9844], ["Mg", 0.9212, 0.5691, 0.7226], ["O", 0.6081, 0.9733, 0.0407], ["N", 0.8432, 0.2356, 0.4607], ["O", 0.6385, 0.0201, 0.4092], ["Mg", 0.5914, 0.1362, 0.789], ["La", 0.482, 0.6525, 0.7383], ["O", 0.2636, 0.2504, 0.6491], ["O", 0.7057, 0.159, 0.917], ["La", 0.4266, 0.637, 0.0763], ["O", 0.7493, 0.8988, 0.232], ["N", 0.7661, 0.1918, 0.182], ["Mg", 0.2977, 0.5124, 0.8694], ["La", 0.7837, 0.3524, 0.065], ["La", 0.624, 0.8345, 0.427], ["Mg", 0.6944, 0.0577, 0.2622], ["La", 0.1657, 0.5975, 0.6101], ["La", 0.1894, 0.4257, 0.3108], ["La", 0.6366, 0.1691, 0.5227], ["O", 0.1328, 0.7555, 0.4765], ["O", 0.9173, 0.9378, 0.7696], ["N", 0.71, 0.4284, 0.9049], ["Mg", 0.6669, 0.4738, 0.751], ["La", 0.4494, 0.9478, 0.1908], ["O", 0.0613, 0.4725, 0.7224], ["N", 0.2056, 0.6068, 0.9745], ["Mg", 0.619, 0.1442, 0.0621], ["N", 0.2255, 0.9982, 0.6211], ["N", 0.0678, 0.5086, 0.4499], ["O", 0.4794, 0.0683, 0.6243], ["O", 0.5479, 0.4997, 0.6367], ["La", 0.0247, 0.0989, 0.8592], ["Mg", 0.7561, 0.7077, 0.6166], ["O", 0.9713, 0.0154, 0.4981], ["O", 0.0081, 0.0689, 0.228], ["O", 0.4281, 0.8279, 0.0263], ["Mg", 0.5501, 0.4219, 0.9801], ["O", 0.2871, 0.2721, 0.2216], ["O", 0.0686, 0.8261, 0.9829], ["Mg", 0.533, 0.9193, 0.6768], ["Mg", 0.8965, 0.1251, 0.5907], ["Mg", 0.9614, 0.1299, 0.3787], ["O", 0.7579, 0.1103, 0.6743], ["O", 0.5116, 0.2723, 0.0386], ["O", 0.2317, 0.3582, 0.8781], ["N", 0.728, 0.6535, 0.4467]]}, "run_times": ["r²SCAN and HSE06 on the channel's crystal in our DFT code (4 atoms): 11 s on 16 vCPUs (Intel Xeon).", "melt, quench and vibrations of the glass with PET-MAD, 6 runs (107 atoms): 870 to 926 s each on 4 vCPUs (Intel Xeon).", "r²SCAN relaxation of the glass in our DFT code, 6 runs (107 atoms): 137 to 635 s each on 16 vCPUs (AMD EPYC, Intel Xeon).", "levels of the glass in our DFT code, once with HSE06 and twice with dielectric-dependent PBE0, 6 runs (107 atoms): 282 to 725 s each on 16 vCPUs (AMD EPYC, Intel Xeon).", "melt and quench of the insulator on the channel with PET-MAD, 10 runs (287 atoms): 1,239 to 2,143 s each on 16 vCPUs (AMD EPYC).", "r²SCAN relaxation of the stack in our DFT code, 10 runs (377 atoms): 471 to 1,457 s each on 16 vCPUs (AMD EPYC, Intel Xeon)."]}